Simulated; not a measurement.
{"formula": "CaPdGaSn", "space_group": "R3m", "property": "orbital make-up of the electronic states", "method": {"name": "r²SCAN, with Löwdin's projections of the states", "program": "our DFT code", "known_error": "In our tests on 61 crystals, our DFT code and VASP agreed within 0.05 eV on a centre and 1 point on a share nine times in ten, but another choice of orbitals often changes a share by 10 to 60% of itself, and typically moves a centre by 0.1 eV, or by 0.3 for an early metal's d and 0.7 for a metal's p."}, "notes": ["Our DFT code projects the states on free atoms' orbitals, made orthogonal by Löwdin's method, and our own script averages over energy, so counts and shares are approximate.", "A shell's centre is the mean energy of the middle 80% of its filled states, over all its element's atoms, and its marks are the means around their 10% and 90% points. Its count includes its share of the bonds, so a formally empty shell has one too.", "Energies are from the Fermi level, and states are counted down to −12 eV, or −17 for Ga 4s, Ga 4p, Sn 5s and Sn 5p. A shell may have gaps between its marks, so its centre is a mean and needn't be a level. Weight in a distant band can pull a mark far out, and the centre too.", "Densities of states are of both spins, and are converged to about 5%, except beside narrow peaks and in dips. Those at the Fermi level are averaged over about 0.1 eV, so beside a steep edge they take in its tail.", "The rest of the states lies in shells that aren't named, such as most elements' outer s, or in no orbital, as between the atoms. Most metals' empty p shells aren't projected on, so their neighbours' counts and shares take in part of that weight.", "The empty d shell of Ca is projected on for the shares, and not for the counts.", "The d shell of Ca is wide enough to take in part of the neighbours' states, so its weight at the Fermi level can be too high.", "These states are calculated without spin–orbit coupling, which would split Sn 5p."], "values": {"filled_shells": {"Pd 4d": {"electrons_per_atom": 9.3, "centre_eV": -3.43, "lower_mark_eV": -4.9, "upper_mark_eV": -2.1}, "Ga 4s": {"electrons_per_atom": 1.3, "centre_eV": -6.24, "lower_mark_eV": -9.1, "upper_mark_eV": -1.6}, "Ga 4p": {"electrons_per_atom": 2.4, "centre_eV": -2.73, "lower_mark_eV": -7.1, "upper_mark_eV": -0.4}, "Sn 5s": {"electrons_per_atom": 1.5, "centre_eV": -7.15, "lower_mark_eV": -9.4, "upper_mark_eV": -2.2}, "Sn 5p": {"electrons_per_atom": 2.9, "centre_eV": -2.55, "lower_mark_eV": -5.9, "upper_mark_eV": -0.4}}, "states_at_the_fermi_level_per_eV_per_atom": 0.36, "mean_states_per_eV_per_atom_in_ranges_from_the_fermi_level": {"−1.5 to 0 eV": 0.48, "−0.3 to 0 eV": 0.48, "0 to 0.3 eV": 0.27, "0 to 1.5 eV": 0.36}, "shares_at_the_fermi_level_percent": {"Sn 5p": 33, "Ga 4p": 22, "Ca 3d": 21, "Pd 4d": 11, "Ga 4s": 4, "Sn 5s": 2, "the rest": 7}, "states_at_the_fermi_level_per_eV_per_atom_of_its_element": {"Ca 3d": 0.3, "Pd 4d": 0.16, "Ga 4s": 0.062, "Ga 4p": 0.32, "Sn 5s": 0.03, "Sn 5p": 0.47}}, "structure": {"cell": {"a": 4.362, "c": 16.608}, "sites": [["Ca", "3a", 0, 0, 0], ["Pd", "3a", 0, 0, 0.1961], ["Ga", "3a", 0, 0, 0.5559], ["Sn", "3a", 0, 0, 0.7933]], "relaxed_in": "r²SCAN", "starting_structure": "a calculated one from the Alexandria database"}, "ground_state": {"method": "r²SCAN", "program": "our DFT code", "energy_above_hull_meV_per_atom": 46, "magnetic_order": "none"}, "notes_on_the_results": {"notes": ["Within 1.5 eV of the Fermi level the density of states, per eV and atom and averaged over about 0.1 eV, is highest (0.75) at the lower end of that range. Within 1.5 eV of the Fermi level it is lowest (0.24) at +0.30 eV."]}, "run_times": {"this_property": ["Our DFT code, r²SCAN single point with density of states, 2 runs (4 atoms, 10×10×10 k-mesh, 18×18×18 k-mesh for the density of states): 19 to 22 s each on 16 vCPUs (AMD EPYC).", "Of these, the runs added for the analysis of the shells (methods run: r²SCAN) used 5.9 vCPU-minutes.", "Of these, the runs added for the analysis of the Fermi level (methods run: r²SCAN) used 5.1 vCPU-minutes.", "A calculation may also rest on runs that weren't added for it."]}}